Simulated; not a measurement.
{"formula": "Pt2PdSb", "space_group": "P4/mmm", "property": "optical response and colour of a metal", "method": {"name": "r²SCAN", "program": "dft", "known_error": "In our tests on 21 metals, its reflectance near 633 nm missed the measured one by 4 percentage points in the median, but by 19 to 28 in copper, TiN and AuAl₂, and in an earlier test by 38 in VN."}, "notes": ["The spectrum is that of independent particles, without local fields or spin–orbit coupling. The free electrons' damping isn't calculated, but taken as 0.1 eV. The transitions between bands are smeared by 0.1 eV, and their lifetimes, which would smooth peaks and dips, are left out.", "A reflectance is a flat surface's at normal incidence, and the colour is that of its mirror reflection in daylight. They and ε are means over polarisations. The film is free-standing and has that mean ε, and the sunlight is AM1.5G. The sphere is far smaller than the wavelength, and a value for a range is a mean over photon energy.", "The lowest plasmon is taken as the first energy at which ε₁ rises through zero with an ε₂ under 2, or under 5 if that zero is sharp. The strongest peak of energy loss can lie far higher. Over 8 eV ε₁ often grazes zero, so the plasmon can be many eV wide, and another zero could have counted. Its energy hasn't been tested against measurement."], "values": {"unscreened_plasma_energy_of_free_electrons_eV": 4.44, "least_unscreened_plasma_energy_over_polarisations_eV": 3.97, "polarisation_of_plasmon_and_onset": "along c", "lowest_plasmon_eV": 13.87, "interband_onset_eV": null, "reflectance_percent": {"450 nm": 59, "550 nm": 63, "633 nm": 58, "650 nm": 56}, "permittivity_at_633_nm": {"ε1": 24, "ε2": 33}, "interband_ε2": {"0.5 eV": 33, "0.75 eV": 22, "1 eV": 18, "1.25 eV": 12, "1.5 eV": 11, "2 eV": 34, "3 eV": 17, "5 eV": 8.2}, "colour_CIELAB": {"L*": 83, "a*": -4, "b*": 2, "C*": 5}, "sunlight_absorbed_by_an_opaque_piece_percent": 45, "daylight_through_a_10_nm_film_percent": 10, "width_of_hyperbolic_range_eV": 0.0, "absorption_of_a_small_sphere_in_water_um2_per_um3": {"400 to 700 nm": 9.7, "700 to 1350 nm": 4.7}, "mean_interband_ε2_from_800_to_2500_nm": 18}, "structure": {"cell": {"a": 4.012, "c": 4.101}, "sites": [["Pt", "2e", 0, 0.5, 0.5], ["Pd", "1a", 0, 0, 0], ["Sb", "1c", 0.5, 0.5, 0]], "relaxed_in": "r²SCAN", "starting_structure": "a calculated one from the Alexandria database"}, "ground_state": {"method": "r²SCAN", "program": "dft", "energy_above_hull_meV_per_atom": 112, "magnetic_order": "none"}, "notes_on_the_results": {"notes": ["The free electrons' plasma energy is 4.44 eV (4.0 across c and 5.2 along c). The plasmon is given for light polarised along c, where the crystal conducts best. That polarisation's ε₁ first rises through zero at 1.27 eV, but with an ε₂ of 13 that is too damped to count as a plasmon. The lowest zero that is sharp, or has little loss, is the plasmon at 13.87 eV.", "Up to 8 eV, the mean ε₂ of the transitions between bands has a local peak of 43 at 2.2 eV. For light polarised along c, the ε₂ of the transitions between bands is already over 1 at 0.3 eV, the lowest energy that is looked at, so no onset is given. A clear window, in which it stays under 1 just above the plasmon, is looked for only where the plasmon lies under 5 eV.", "Between 0.5 and 5 eV, a small sphere of it in water absorbs with its most prominent peak at 1.25 eV, where its cross-section for each volume is 6.9 μm² per μm³ and ε is −1.0 + 13i for the polarisation that absorbs most. By 5 eV that cross-section has risen further, to 56. The sphere's plasmon needs ε₁ near −3.5 and a small ε₂.", "From 4.60 eV to 5.61 eV, ε₁ is negative for one polarisation and positive for another, and that is the widest of several such stretches. But to count as hyperbolic it has to be larger in size than ε₂ in both, and no such range is 0.05 eV wide. Within that stretch it comes nearest at 5.00 eV, where ε is −0.74 + 8.3i across c and 0.73 + 8.1i along c."]}, "run_times": {"this_property": ["r²SCAN single point with independent-particle optics (4 atoms, 864 k-points, 73 bands, k·p interpolation between the k-points): 41 s on 4 vCPUs (AMD EPYC)."]}}